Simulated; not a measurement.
{"formula": "Sc6Sb5Te", "space_group": "C2/m", "property": "Bader charges", "method": {"name": "r²SCAN+rVV10, with Bader's analysis of the density", "program": "our DFT code", "known_error": "In our tests on over 100 crystals, our DFT code's and VASP's mean charges of an element differed by 0.01 e in the median, and by about 0.3 e at most, in perchlorates, where our DFT code's match a calculation with all the electrons."}, "notes": ["A Bader charge is not an oxidation state: in a salt it's usually smaller, and in an alloy it also counts how the atoms share the space.", "Our own script averages the atoms' charges, and gives any maximum of the density on a bond between two like atoms of a non-metal or metalloid to those atoms.", "Electrons between the atoms, as in an electride, count as an atom's unless the density has a maximum there.", "The values leave out spin–orbit coupling."], "values": {"mean_charges_e": {"Sc": 1.58, "Sb": -1.63, "Te": -1.35}, "mean_basin_volumes_Å3": {"Sc": 12.2, "Sb": 38.1, "Te": 37.7}}, "structure": {"cell": {"a": 7.171, "b": 12.435, "c": 7.171, "beta": 109.44}, "sites": [["Sc", "4i", 0.2449, 0, 0.7521], ["Sc", "8j", 0.2457, 0.1696, 0.2463], ["Sb", "2a", 0, 0, 0], ["Sb", "4g", 0, 0.3355, 0], ["Sb", "4h", 0, 0.1671, 0.5], ["Te", "2d", 0, 0.5, 0.5]], "relaxed_in": "r²SCAN+rVV10", "starting_structure": "a calculated one from the Alexandria database"}, "ground_state": {"method": "r²SCAN+rVV10", "program": "our DFT code", "energy_above_hull_meV_per_atom": 0, "magnetic_order": "none"}, "run_times": {"this_property": ["Our DFT code, r²SCAN+rVV10 single point with Bader charges (12 atoms, 288 k-points): 21 s on 16 vCPUs (AMD EPYC)."]}}